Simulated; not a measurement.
{"material": "amorphous Si₆₂Al₃₈ oxynitride with 43% N", "nominal_atomic_percent": {"Al": 15.26, "N": 25.73, "O": 34.11, "Si": 24.9}, "how_its_cells_were_made": "The learned potential PET-MAD-S 1.6 cooled 6 melts of about 97 atoms (starting temperature 4000 to 4300 K) at 87 to 94 K/ps, with its pressure corrected to DFT's, to 45% of their starting temperature, and then to 300 K in a few ps. VASP, in r²SCAN+rVV10 without spin, then relaxed each glass's atoms and volume at 0 K. Springs kept the hot anions from pairing. So fast a quench leaves more disorder than a real glass has, and the composition may really crystallise or unmix.", "cell": "Number 4 of 6. One cell's values scatter about the glass's.", "atoms_in_the_cell": {"Al": 15, "N": 25, "O": 33, "Si": 24}, "structure": {"method": "A learned potential's quench, last relaxed in r²SCAN+rVV10 by our DFT code.", "cubic_cell_side_angstrom": 10.393, "positions_angstrom": {"Al": [[0.13, 0.02, 8.25], [5.49, 3.05, 8.93], [6.66, 7.25, 2.28], [2.74, 9.77, 4.1], [0.17, 2.79, 9.48], [7.73, 4.28, 8.79], [6.98, 2.5, 1.24], [0.08, 8.75, 5.47], [9.39, 7.13, 2.99], [7.35, 1.73, 4.44], [4.15, 9.07, 1.27], [2.6, 9.73, 7.23], [2.68, 4.27, 5.6], [3.48, 7.33, 9.36], [6.68, 7.1, 9.67]], "N": [[8.1, 3.13, 2.75], [7.48, 0.76, 0.67], [10.11, 6.69, 9.76], [0.46, 2.6, 3.19], [9.85, 9.61, 9.97], [2.89, 9.13, 2.43], [0.34, 1.86, 7.87], [1.39, 4.21, 9.79], [5.96, 2.16, 5.64], [9.9, 2.01, 0.61], [5.5, 7.05, 6.25], [3.85, 2.96, 9.85], [5.15, 1.43, 8.23], [6.98, 8.91, 9.56], [0.89, 9.44, 6.94], [6.73, 4.73, 4.98], [7.96, 3.18, 7.35], [4.64, 0.01, 0.12], [9.53, 4.42, 4.73], [0.32, 7.72, 1.8], [8.98, 1.8, 5.34], [2.76, 3.43, 7.34], [5.8, 4.41, 7.7], [8.65, 0.41, 7.92], [5.2, 6.52, 3.27]], "O": [[3.2, 0.97, 6.48], [2.53, 1.04, 4.0], [5.57, 9.94, 6.36], [1.5, 5.53, 5.59], [2.68, 2.42, 1.72], [5.2, 6.77, 8.84], [8.89, 8.19, 7.81], [8.09, 5.94, 3.0], [6.81, 3.41, 10.06], [1.3, 8.65, 4.19], [9.84, 5.86, 7.08], [3.29, 5.66, 8.43], [9.37, 4.18, 9.43], [9.12, 9.53, 4.81], [5.9, 8.9, 1.63], [3.92, 4.81, 1.38], [7.1, 0.3, 3.56], [9.48, 10.37, 2.3], [7.76, 6.07, 8.64], [2.51, 0.53, 8.78], [9.9, 7.06, 4.76], [8.05, 8.3, 2.84], [2.98, 3.61, 4.02], [4.21, 5.18, 5.81], [6.85, 6.43, 0.8], [3.8, 8.55, 7.88], [1.16, 2.69, 5.62], [3.46, 8.97, 5.52], [2.48, 6.48, 2.82], [5.34, 2.6, 1.79], [1.93, 8.13, 9.88], [4.02, 7.28, 0.77], [10.1, 4.64, 1.46]], "Si": [[8.42, 9.8, 3.42], [6.32, 9.96, 0.36], [8.04, 4.56, 3.84], [3.98, 3.21, 1.2], [10.33, 5.67, 5.54], [4.86, 5.83, 7.46], [10.18, 2.81, 4.72], [6.61, 3.61, 6.36], [0.42, 8.1, 0.12], [4.74, 8.54, 6.44], [3.93, 6.24, 2.13], [5.42, 5.92, 4.87], [9.24, 6.7, 8.28], [8.33, 9.43, 8.76], [0.04, 5.11, 10.32], [9.8, 3.07, 1.97], [1.75, 7.96, 2.72], [2.76, 4.1, 8.87], [9.18, 0.47, 0.78], [1.88, 2.07, 6.98], [5.05, 1.1, 6.6], [2.19, 2.41, 3.28], [8.93, 1.82, 7.06], [3.94, 1.06, 9.38]]}}, "density": {"method": "The volume that VASP's r²SCAN+rVV10 gave after the learned potential's quench.", "known_error": "It was 4% from the measured density (root mean square) in 45 oxide glasses and dense films.", "g_per_cm3": 2.89}, "thermal_conductivity": {"method": "Calculated by the harmonic theory of Allen and Feldman, in r²SCAN+rVV10 without spin, by our plane-wave PAW DFT code. That relaxed the cell's atoms again at its volume, to 0.003 eV/Å, and found its force constants by perturbation theory, at 500 eV and Γ. They were interpolated to 4×4×4 wavevectors, with the long-ranged forces of the Born charges. A mode's diffusivity sums its couplings to the others by the heat flux, and we gave that sum's delta function a Gaussian's standard deviation of 1.7 meV, which is four spacings of the lower half of the modes. The modes have Bose–Einstein statistics, and the structure is frozen at every temperature. Anharmonicity, the long free paths of sound waves, any electrons' heat and a film's interfaces are left out.", "known_error": "It usually reads low, and it failed its check on films. For about 55 bulk oxide glasses at room temperature, it gave a median 0.8 of the measured value, and 0.65 to 1.1 for eight in ten. About a quarter of those were measured as diffusivities, which we multiplied by our own heat capacities. For 19 oxide and nitride films the median was 0.8 too, but that range was 0.5 to 1.6, and it predicted the changes between one laboratory's films no better than assuming none. In–Zn and In–Ga–Zn oxides read 0.45 to 0.75, and no oxide of Hf or Zr could be checked. Other temperatures are nearly unchecked, and the cold values can be much lower still, as Si₃N₄'s was at 100 K.", "cautions": ["Some of these results are doubtful; see the notes after them."], "at_300_k_w_per_m_k": 1.24, "along_x_y_and_z_at_300_k_w_per_m_k": [1.16, 1.33, 1.24], "by_temperature_w_per_m_k": {"100 K": 0.486, "150 K": 0.762, "200 K": 0.971, "250 K": 1.13, "300 K": 1.24, "400 K": 1.4, "500 K": 1.49, "600 K": 1.55}, "notes_on_the_results": {"cautions": ["In this cell, halving or doubling the Gaussian changes the value at 100 K by 11%."]}}, "dielectric_response": {"method": "Perturbation theory in r²SCAN+rVV10 by our DFT code, on a shifted 2×2×2 mesh, with the ions' part from the harmonic modes at Γ. One soft mode can dominate that part in a cell.", "known_error": "These weren't themselves checked against measurements. In 356 oxide cells both constants were a median 2% above those of a method in VASP, whose static constant erred by about 25% against measured oxides. That one was 1.6 to 1.8 times too high for five of nine films with much La or Zr, and only 0.4 to 0.6 of the four highest measured constants, those of Nb₂O₅, SrTa₂O₆, LaLuO₃ and a bismuth borate.", "electronic_dielectric_constant": 3.19, "static_dielectric_constant": 7.37, "mean_born_charges_e": {"Al": 2.75, "N": -2.25, "O": -1.9, "Si": 3.23}}, "run_times": ["r²SCAN+rVV10 relaxation, perturbation theory with a field and Allen–Feldman sums in our DFT code (97 atoms): 361 s on 16 vCPUs (AMD EPYC)."]}